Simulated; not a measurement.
{"formula": "Yb3Pt4", "space_group": "R-3", "property": "altermagnetism and spin splitting", "method": {"name": "r²SCAN", "program": "dft", "known_error": "Its classing of a given order agreed with a second analysis for all 137 antiferromagnets in our tests, so it is as sure as the calculated order and structure."}, "notes": ["The values leave out spin–orbit coupling.", "The remaining notes are on the crystal's structure and ground state.", "r²SCAN binds trivalent Yb too weakly, by about 0.6 eV for each Yb atom beyond its usual error, and divalent YbCl₂ by 0.4, in our tests against measurement. It also puts Yb's filled 4f levels too high, which narrows the gap of a compound of divalent Yb or closes it.", "r²SCAN can give a metal moments that are too large, or that the real one lacks, and can choose the wrong order."], "caution": "The crystal's structure or ground state is in some doubt; see the notes after the results.", "structure": {"cell": {"a": 13.082, "c": 5.644}, "sites": [["Yb", "18f", 0.0443, 0.2107, 0.2362], ["Pt", "3a", 0, 0, 0], ["Pt", "3b", 0, 0, 0.5], ["Pt", "18f", 0.0543, 0.274, 0.719]], "relaxed_in": "r²SCAN", "starting_structure": "a measured one from the Crystallography Open Database"}, "values": {"is_altermagnet": false, "largest_spin_moment_within_a_sphere_μB": 0.51}, "measured": ["Measured: ordered moment 0.81 μB (for Yb, unsaturated, as the Néel temperature is 2.4 K, at 1.4 K, by neutron diffraction, on a powder)."], "ground_state": {"method": "r²SCAN", "program": "dft", "energy_above_hull_meV_per_atom": 65, "magnetic_order": "antiferromagnetic", "kind_of_order_is_decided_in_this_method": false}, "notes_on_the_results": {"notes": ["In the calculated order, spins are opposed in 2/3 of the Yb–Yb pairs at 3.39 Å and in none at 3.67 Å. The real crystal's pattern can be another.", "It isn't an altermagnet, since a translation takes one spin's atoms to the other's, which makes the two spins' bands the same at every k-point. None of the orders that were searched is one.", "The remaining notes are on the crystal's structure and ground state.", "The magnetic order is undecided, since the lowest states are too close to rank with confidence."]}}